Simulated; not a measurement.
{"fragment": "H", "formula": "H", "covered_by": "CH3*, 12 in the cell, or 7.8 a nm²", "face": "NbSi₂(10-12)", "about": "Part of a network of reactions for the thermal atomic layer deposition of NbSi2 on itself. The slab was cut from the crystal at rev-vdW-DF2's lattice (a = 4.810, c = 6.607 Å), and is 7.6 Å thick, with its lowest 52% of atoms held and Si outermost. In rev-vdW-DF2 it had the lowest surface energy, by only 1 to 3%, of 24 endings of 6 low-index faces that aren't polar, each in its smallest cell, at chemical potentials midway between those of the film's equilibria with its two neighbouring solids. In rev-vdW-DF2's tests of this slab with Cl, CO and an adatom, a finer k-mesh than the energies' moved an energy of adsorption by up to 0.006 eV (0.5%), a wider cell (where the site was the same) by 0.01 eV (1.0%), and more held layers by 0.03 eV (2.5%), where the percentages are of those energies' mean size.", "method": "Plane-wave PAW DFT in our DFT code. rev-vdW-DF2 made the structures and vibrations, from starts that learned potentials proposed, and r²SCAN+rVV10, optB88-vdW and RPBE are single points on those structures. optB88-vdW is close kin to rev-vdW-DF2, so their agreement shows little. RPBE has no dispersion, so it binds large fragments too weakly, to the slab and to each other. A star marks what is adsorbed. Energies are electronic, with no zero-point energy unless they say so. PET-MAD ran with D3 dispersion. The slab is Nb27Si60, with its lowest 45 atoms held, in a cell of 1.53 nm² by 25 Å, with a dipole correction. Its k-mesh is 2×2 shifted for structures and 3×3 shifted for energies, which are extrapolated from a Gaussian smearing of 0.2 eV. Each energy had a search for lower electronic states. rev-vdW-DF2's also tested for a magnet, and the other methods have spin only where it found one. In a bond or a structure the slab's atoms are marked (s) and the layer's (l), and z is from the slab's highest atom under the layer alone. Atoms count as bonded within 1.22 times the sum of their covalent radii plus 0.1 Å, and hollows of different stacking aren't told apart. Wavenumbers are with the slab held still, so by the reduced mass the stretch of a bond to one of its atoms is too low, by up to about half where that atom is much the lighter. The layer is held still too, so the stretch of a heavy atom's bond to one of its light atoms can be several times too low. The layer's copies are spectators, and whatever the equation names is added to them. Every structure has that same count, which stay whole on the slab but are arranged anew, and its energy is taken against the layer alone, as its own search arranged it, which needn't be the lowest way. What is added can squeeze the spectators into the rest of a small cell, which can cost more than on a wide face at this coverage. Only a metal atom that is added, bare or in a complex, may bond to spectators, and not if one of its ligands is their like. Any other bond to one counts as another species, and so as another step. Whether such a layer would form, or last at a process's temperature, isn't tested here.", "the_layer_alone_in_rev-vdW-DF2": {"copies_by_their_bonds": {"C to 1 Si": 6, "C to 1 Nb and 1 Si; H to 1 Nb": 5, "C to 1 Nb": 1}, "it_rebuilds_the_face": "It moves atoms of the slab by up to about 1.5 Å."}, "known_errors": ["Against 9 binding energies of H, O and small molecules on Ru, Rh and Ir, derived from measurements, the mean absolute error was 0.33 eV (29% of the mean size) in rev-vdW-DF2, 0.49 (43%) in r²SCAN+rVV10, 0.33 (29%) in optB88-vdW and 0.29 (25%) in RPBE. In rev-vdW-DF2, all of them were too strong. RPBE's error is mostly that of NH₃ and two alkanes, which it binds too weakly or not at all. In rev-vdW-DF2, 7 differences between them of over 0.2 eV (0.61 on average) were 25% off, and 100% had the right sign. So rev-vdW-DF2 missed our pass mark (0.2 eV and 25%, with differences under 50% off and 85% right in sign). Trends between faces are barely tested. No measured case had a halogen, a precursor or a large ligand, or was on Mo or a compound.", "That check is of clean faces. Among spectators only two values were checked, water's binding among O on Ru and CO's barrier to burning among O on Rh (with 0.44 of a layer, against the measured 0.5), and the mean absolute error was 0.18 eV (20% of the mean size) in rev-vdW-DF2, 0.33 (37%) in r²SCAN+rVV10, 0.18 (21%) in optB88-vdW and 0.27 (30%) in RPBE. These are too few for a pass.", "A lower arrangement may exist. A fragment that is no step's reactant has seldom had such a start.", "Of 161 random states and tops on covered faces, a search twice as long from another seed found one lower by over 0.1 eV for 29 (18%), by 1.12 eV at most, and only a higher one for 25. It found one for 1 of the 2 that had none.", "In 14 random cases with no spin in the narrower cells, VASP's r²SCAN+rVV10 gave the saddles' heights over their two ends within 0.008 eV of this program's on average (1.0% of their mean size), and 0.04 eV at worst."], "search": "The learned potential PET-MAD relaxed 118 starts, and then 64 changes to the lowest. Some were set aside, as one of the slab's atoms left its site (2 starts); a spectator rose out of contact with the slab (2 starts); a spectator broke up (1 start). Another learned potential relaxed the lowest again. DFT relaxed 2 of the proposed structures.", "reaction": "0.5 H2(g) → H*", "its_energy_eV": {"covered": {"rev-vdW-DF2": -0.51, "r²SCAN+rVV10": -0.6, "optB88-vdW": -0.5, "RPBE": -0.47, "range": "0.13 eV, 25% of their mean size (0.10 eV without RPBE)", "signs": "agree"}, "clean": {"rev-vdW-DF2": -0.45, "r²SCAN+rVV10": -0.54, "optB88-vdW": -0.42, "RPBE": -0.32}}, "rise_from_the_clean_face_eV": {"rev-vdW-DF2": -0.06, "r²SCAN+rVV10": -0.06, "optB88-vdW": -0.08, "RPBE": -0.15, "range": "0.09 eV, of values near zero (0.02 eV without RPBE)", "signs": "agree"}, "in_rev-vdW-DF2": {"bonded": "H to 1 Nb and 1 Si", "bonded_on_the_clean_face": "H to 1 Nb and 1 Si", "bonds_to_the_slab_Å": {"H1–Si(s)": [1.6], "H1–Nb(s)": [1.97]}, "bader_charge_e": -0.65, "work_function_eV": {"the_layer_alone": 3.68, "with_it": 3.48}, "wavenumbers_cm-1": "560 1340 1503", "to_the_nearest_spectators_Å": ["H1–H(l) 1.87", "H1–H(l) 2.57", "H1–C(l) 2.77"], "structure_Å": "H1 0.00 0.00 -0.55; Nb(s) -0.13 -0.80 -2.35; Si(s) -1.40 -0.46 0.06; H(l) 0.58 1.24 0.72; H(l) 1.33 -1.53 1.01; C(l) -2.31 1.16 0.44"}, "notes_on_the_results": {"doubts": ["H*, with the layer, moves an atom of the slab by about 1.4 Å, so it doesn't simply lie on the face as that was cut."]}, "run_times": ["a search for a fragment's layers with the learned potential PET-MAD (167 atoms): 6,294 s on 16 vCPUs (AMD EPYC).", "anneals by molecular dynamics, and relaxations with a learned potential, and not DFT (135 atoms): 96 s on one shared H100.", "relaxations with a learned potential, and not DFT, 2 runs (135 to 136 atoms): 1 to 2 s each on one shared H100.", "rev-vdW-DF2 relaxation of a slab in our DFT code, 7 runs (135 to 136 atoms): 147 to 368 s each on 16 vCPUs (AMD EPYC, Intel Xeon).", "rev-vdW-DF2 single point on a slab in our DFT code, with a search for lower electronic states, 3 runs (135 to 136 atoms): 59 to 484 s each on 16 vCPUs (AMD EPYC, Intel Xeon).", "a search for a fragment's poses with the learned potential PET-MAD (88 atoms): 64 s on 16 vCPUs (AMD EPYC).", "a search for a fragment's poses among spectators with the learned potential PET-MAD (136 atoms): 603 s on 16 vCPUs (AMD EPYC).", "r²SCAN+rVV10 single point on a slab in our DFT code, with a search for lower electronic states, 2 runs (135 to 136 atoms): 158 to 246 s each on 16 vCPUs (AMD EPYC).", "optB88-vdW single point on a slab in our DFT code, with a search for lower electronic states, 2 runs (135 to 136 atoms): 53 to 78 s each on 16 vCPUs (AMD EPYC).", "RPBE single point on a slab in our DFT code, with a search for lower electronic states, 2 runs (135 to 136 atoms): 64 to 72 s each on 16 vCPUs (AMD EPYC, Intel Xeon).", "rev-vdW-DF2 force constants of an adsorbate by finite differences in our DFT code (136 atoms): 254 s on 16 vCPUs (Intel Xeon)."]}